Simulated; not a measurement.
{"formula": "Fe3GeC", "space_group": "Cmcm", "property": "plasma frequency and Fermi velocity", "method": {"name": "r²SCAN", "program": "The DFT code and BoltzTraP2 26.3.1", "known_error": "In our tests on 28 metals, its plasma frequencies missed the measured ones by 13% in the median and were mostly too high, most of all in the magnets Fe and FeSn, at 1.7 and 2.6 times the measured."}, "notes": ["BoltzTraP2 interpolated the bands from 440 irreducible k-points. The sums over the Fermi surface are at 300 K, without spin–orbit coupling. The plasma frequency is Drude's, unscreened. All electrons are taken to have one mean free path λ, which isn't calculated. Correlations that make electrons heavier are left out.", "These are the figures of the magnetic order that is given, and can change much with that order.", "The remaining notes are on the crystal's structure and ground state.", "r²SCAN puts the magnetic metals Cr, Fe and Co too low in energy beside many of their compounds, so one that has been made can seem unstable, most of all where that element is among its competing phases.", "r²SCAN can give a metal moments that are too large, or that the real one lacks, and can choose the wrong order."], "structure": {"cell": {"a": 2.867, "b": 10.073, "c": 7.495}, "sites": [["Fe", "4c", 0, 0.0298, 0.25], ["Fe", "8f", 0, 0.3737, 0.0414], ["Ge", "4c", 0, 0.7391, 0.25], ["C", "4a", 0, 0, 0]], "relaxed_in": "r²SCAN", "starting_structure": "a calculated one from the Alexandria database"}, "values": {"plasma_frequency_eV": 2.06, "rms_fermi_velocity_1e5_m_per_s": 2.19, "resistivity_times_mean_free_path_1e-16_ohm_m2": 27.1, "lowest_plasma_frequency_eV": 1.08, "highest_plasma_frequency_eV": 2.89, "resistivity_times_mean_free_path_along_best_axis_1e-16_ohm_m2": 13.8, "resistivity_times_mean_free_path_along_worst_axis_1e-16_ohm_m2": 87.5}, "ground_state": {"method": "r²SCAN", "program": "dft", "energy_above_hull_meV_per_atom": 201, "magnetic_order": "antiferromagnetic"}, "notes_on_the_results": {"notes": ["The plasma frequency is 2.89 eV along a, 1.81 along c and 1.08 along b, with a root mean square of 2.06. On their own k-mesh, these sums have 0.37 states per eV and atom at the Fermi level.", "The resistivity times λ is 13.8 × 10⁻¹⁶ Ω m² along a, 37.4 along c and 87.5 along b, with a harmonic mean of 27.1."]}, "run_times": {"this_property": ["r²SCAN single point with band energies, 6 runs (20 atoms, 420 k-points, spin-polarised): from 39 s (bands at 220 k-points) to 2.7 min (bands at 320 k-points) on 16 vCPUs, summing to 7.9 min.", "BoltzTraP2, band interpolation and Boltzmann transport, 3 runs (20 atoms): from 4 s (18 bands, 75 irreducible k-points) to 5 s (20 bands, 440 irreducible k-points) on 4 vCPUs (AMD EPYC), summing to 14 s.", "Together these used 2.1 vCPU-hours."]}}